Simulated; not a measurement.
{"material": "amorphous Al₀.₇Ta₀.₃O₁.₈ on monolayer MoTe₂", "family": "amorphous insulators on monolayer channels", "design": {"channel": "MoTe2", "host": "Al", "guest": "Ta", "share": 0.3, "nitrogen": 0}, "what": "one periodic stack of amorphous Al₀.₇Ta₀.₃O₁.₈ and monolayer MoTe₂, with two interfaces", "formula": "Al38Mo12Ta16H8O101Te24", "method": "A stack is periodic, with one perfect trigonal prismatic sheet of 12 formula units between the two faces of a film of the insulator. The film was melted and quenched alone by the learned potential PET-MAD, with every mass set to 25 u, and four hydrogens on each face, which extra anions balance (two H₂O in an oxide). Restraints kept it within 21 Å, the anions apart, and each hydrogen on an anion near its face. That potential, with D3's dispersion, laid the sheet on the film and set the stack's height. Then r²SCAN+rVV10 relaxed its atoms for up to about eight steps at Γ, and r²SCAN at one other k-point lined up the sheet and the film's middle by the potentials at their atoms. The insulator's edges are medians over 6 cells of the glass alone, which PET-MAD quenched and r²SCAN relaxed. They are from PBE0 with 1/ε∞ of exact exchange, in one snapshot of PET-MAD's zero-point and 300 K vibrations. The sheet is cut from the 2H crystal, as r²SCAN+rVV10 relaxes that. Its edges are the free sheet's in HSE06, each moved as spin–orbit coupling moves r²SCAN's. The code is our DFT code, but for the crystal, the spin–orbit shifts and the glass's ε∞, which are VASP's.", "check_against_measurements": {"summary": "This method failed its check, against 20 barriers for holes by photoemission on MoS₂ and WS₂ of one or more layers. A change of insulator was 1.31 eV off (root mean square), where 0.5 was allowed and predicting no change gives 1.28. The values were 1.0 eV off, and the worst, one each of TiO₂ and ZnO, 2.5 eV. Three changes of channel on silica were 0.95 eV off, against 0.57. Six conduction edges by internal photoemission were from 0.4 eV too low to 1.4 eV too high. These figures are from before hydrogen was tethered to the anions in the melt. The channel's gap, which the barrier for electrons subtracts, is unchecked, as are the density, the permittivity and the bonds.", "properties": {}}, "caveats": ["The barriers rest on the dipoles of the film's faces, which the potential and the assumed amount of hydrogen set, and the standard errors leave that out. The potential feels no long-range field, and nothing keeps a film unpolarised. So a stack's barriers are for the film's middle, between faces whose own can differ by 2 eV. An insulator that is grown on a sheet may meet it quite differently, and its screening of the sheet's gap isn't included.", "A stack has a gap if r²SCAN gives it over 0.3 eV at its one k-point. The others are averaged in, and the mean is unsound if they are the majority.", "By our own rule, a cell is partly crystallised if its cations' strongest Bragg peak is over half a perfect crystal's. Glassy ones have 0.15 to 0.4 of it, and some lie between.", "The hybrid's gaps of these glasses can miss those of real films by about 2 eV either way. Silica's is 9.9 eV against a measured 8.9 (Afanas'ev and Stesmans, 2000).", "The quick quench leaves defects in some films, such as molecules of water, or silicon with under four anions."], "this_stack": {"electron_barrier_ev": 1.452, "hole_barrier_ev": 3.819, "r2scan_gap_at_one_k_point_ev": 1.519}, "mean_of_all_stacks": {"electron_barrier_ev": 1.264, "hole_barrier_ev": 4.007, "percent_with_a_gap": 100.0}, "partly_crystallised": false, "strongest_bragg_peak_of_the_cations": 0.193, "closest_pair_across_without_hydrogen": {"atoms": "Te–O", "angstrom": 3.1}, "hydrogens_on_no_anion": 0, "oxygens_with_two_or_more_hydrogens": 1, "quench_ps": 13.8, "structure_from_learned_potential": {"lattice_angstrom": [[12.271, 0.0, 0.0], [-6.135, 10.627, 0.0], [0.0, 0.0, 25.793]], "sites_fractional": [["Mo", 0.1852, 0.6677, 0.0581], ["Te", 0.8514, 0.3336, 0.989], ["Te", 0.8515, 0.3323, 0.1283], ["Mo", 0.3527, 0.9993, 0.0594], ["Te", 0.017, 0.6671, 0.9894], ["Te", 0.0189, 0.6665, 0.1288], ["Mo", 0.1841, 0.167, 0.059], ["Te", 0.8489, 0.8303, 0.9906], ["Te", 0.8499, 0.8331, 0.1293], ["Mo", 0.3509, 0.4981, 0.0574], ["Te", 0.0174, 0.1653, 0.989], ["Te", 0.0177, 0.1668, 0.1287], ["Mo", 0.5181, 0.8336, 0.0579], ["Te", 0.184, 0.4996, 0.9885], ["Te", 0.1855, 0.5003, 0.1266], ["Mo", 0.5177, 0.3326, 0.0586], ["Te", 0.1859, 0.999, 0.9914], ["Te", 0.1851, 0.0009, 0.1287], ["Mo", 0.6843, 0.6648, 0.0593], ["Te", 0.3505, 0.3308, 0.9885], ["Te", 0.3514, 0.3331, 0.1281], ["Mo", 0.8512, 0.9997, 0.059], ["Te", 0.5189, 0.666, 0.9885], ["Te", 0.5164, 0.6651, 0.127], ["Mo", 0.6849, 0.1665, 0.0583], ["Te", 0.3517, 0.8338, 0.9885], ["Te", 0.3523, 0.8324, 0.1284], ["Mo", 0.8514, 0.5, 0.0592], ["Te", 0.5173, 0.1652, 0.9887], ["Te", 0.5189, 0.1666, 0.1285], ["Mo", 0.0167, 0.8325, 0.06], ["Te", 0.685, 0.4991, 0.9894], ["Te", 0.6839, 0.4985, 0.1289], ["Mo", 0.0177, 0.3324, 0.0582], ["Te", 0.6854, 0.9999, 0.9887], ["Te", 0.6845, 0.0, 0.1281], ["Al", 0.22, 0.9547, 0.436], ["O", 0.4747, 0.6082, 0.7366], ["Al", 0.7578, 0.0184, 0.7915], ["O", 0.0894, 0.4251, 0.4391], ["Al", 0.5778, 0.74, 0.6068], ["O", 0.2255, 0.5617, 0.703], ["Al", 0.839, 0.5974, 0.3851], ["O", 0.5236, 0.4745, 0.2739], ["O", 0.7294, 0.2937, 0.7156], ["O", 0.9121, 0.8711, 0.5944], ["Al", 0.3509, 0.5294, 0.6833], ["O", 0.0726, 0.0976, 0.7771], ["O", 0.3199, 0.7611, 0.5257], ["O", 0.1114, 0.7095, 0.3078], ["O", 0.7039, 0.6745, 0.5927], ["O", 0.1913, 0.2099, 0.2486], ["O", 0.5063, 0.3594, 0.3742], ["O", 0.1207, 0.5268, 0.573], ["O", 0.8663, 0.7532, 0.3948], ["Al", 0.1429, 0.7171, 0.3855], ["Al", 0.9592, 0.4506, 0.4326], ["O", 0.9729, 0.2867, 0.5225], ["O", 0.73, 0.5042, 0.4348], ["O", 0.4275, 0.185, 0.8314], ["Al", 0.5767, 0.4873, 0.4193], ["Al", 0.7994, 0.5378, 0.4978], ["O", 0.5954, 0.1158, 0.3804], ["Ta", 0.2528, 0.4992, 0.3874], ["O", 0.9713, 0.5855, 0.3979], ["O", 0.5355, 0.485, 0.871], ["Al", 0.418, 0.8661, 0.6552], ["O", 0.5176, 0.2358, 0.4602], ["O", 0.1649, 0.8806, 0.3721], ["Ta", 0.0083, 0.955, 0.818], ["O", 0.2817, 0.1175, 0.742], ["O", 0.9995, 0.9638, 0.8926], ["Ta", 0.79, 0.3903, 0.7754], ["O", 0.6983, 0.8902, 0.7484], ["Ta", 0.2157, 0.238, 0.7402], ["O", 0.8354, 0.3143, 0.4051], ["O", 0.5904, 0.4543, 0.6566], ["O", 0.7442, 0.5732, 0.3306], ["Ta", 0.2468, 0.8941, 0.3048], ["O", 0.6487, 0.9377, 0.2408], ["O", 0.3775, 0.0631, 0.3297], ["Al", 0.4261, 0.5361, 0.2748], ["O", 0.7534, 0.8483, 0.32], ["O", 0.5532, 0.8917, 0.3354], ["O", 0.1531, 0.9534, 0.2669], ["O", 0.1733, 0.9593, 0.6511], ["O", 0.0296, 0.5922, 0.6596], ["Al", 0.9747, 0.2791, 0.7529], ["O", 0.8621, 0.1204, 0.7452], ["Al", 0.5777, 0.5602, 0.7033], ["O", 0.4579, 0.1836, 0.5491], ["Ta", 0.0596, 0.0207, 0.6315], ["O", 0.6991, 0.8446, 0.6495], ["O", 0.6301, 0.2955, 0.3221], ["O", 0.6736, 0.451, 0.5407], ["Al", 0.5112, 0.3319, 0.5174], ["O", 0.6511, 0.2309, 0.6156], ["Al", 0.8132, 0.7906, 0.6507], ["Al", 0.2625, 0.5216, 0.5631], ["Al", 0.7854, 0.9823, 0.6904], ["Al", 0.7916, 0.8023, 0.5433], ["O", 0.8982, 0.4106, 0.3085], ["O", 0.2429, 0.4628, 0.6262], ["O", 0.9193, 0.9607, 0.6807], ["O", 0.075, 0.945, 0.4593], ["O", 0.4942, 0.6, 0.6448], ["Al", 0.503, 0.8543, 0.2704], ["Al", 0.0382, 0.0403, 0.5009], ["O", 0.4856, 0.6974, 0.2525], ["Al", 0.6183, 0.5098, 0.5922], ["O", 0.3498, 0.379, 0.6926], ["O", 0.4039, 0.1954, 0.6515], ["O", 0.2523, 0.7867, 0.6561], ["O", 0.7723, 0.0969, 0.6514], ["O", 0.3691, 0.9829, 0.7438], ["O", 0.094, 0.0876, 0.5645], ["Al", 0.3292, 0.0506, 0.6885], ["O", 0.877, 0.9198, 0.494], ["O", 0.8429, 0.7003, 0.5034], ["Al", 0.0566, 0.5433, 0.3042], ["Al", 0.4271, 0.3448, 0.642], ["Al", 0.207, 0.8061, 0.5154], ["O", 0.3661, 0.87, 0.2655], ["Al", 0.3979, 0.5165, 0.4913], ["O", 0.4284, 0.0116, 0.6447], ["O", 0.1576, 0.9553, 0.8222], ["O", 0.3792, 0.9588, 0.8387], ["O", 0.8478, 0.9912, 0.8377], ["Al", 0.1804, 0.1798, 0.4032], ["O", 0.7923, 0.1309, 0.315], ["O", 0.1322, 0.3251, 0.7575], ["O", 0.1554, 0.7676, 0.452], ["O", 0.6465, 0.8172, 0.5431], ["O", 0.9118, 0.4814, 0.4972], ["Ta", 0.4954, 0.841, 0.5256], ["O", 0.6016, 0.6257, 0.3932], ["O", 0.9526, 0.7557, 0.6752], ["O", 0.4578, 0.3917, 0.5754], ["O", 0.7359, 0.6823, 0.7045], ["O", 0.4236, 0.622, 0.5434], ["Al", 0.9696, 0.4153, 0.545], ["O", 0.1463, 0.5645, 0.3621], ["O", 0.3673, 0.5861, 0.4385], ["Al", 0.5379, 0.767, 0.7488], ["O", 0.4801, 0.7904, 0.8089], ["O", 0.3525, 0.5483, 0.3295], ["O", 0.6383, 0.0549, 0.8031], ["O", 0.2422, 0.4101, 0.5143], ["O", 0.0958, 0.7601, 0.5672], ["Al", 0.4405, 0.0792, 0.4971], ["O", 0.4835, 0.8186, 0.6059], ["Ta", 0.0838, 0.0657, 0.2798], ["Ta", 0.5084, 0.3755, 0.815], ["O", 0.5221, 0.0039, 0.526], ["O", 0.0923, 0.1741, 0.4612], ["O", 0.5237, 0.8555, 0.4502], ["Ta", 0.0979, 0.7634, 0.6381], ["O", 0.2911, 0.1296, 0.4128], ["O", 0.5839, 0.4686, 0.7581], ["Ta", 0.4726, 0.1798, 0.3842], ["Ta", 0.4708, 0.9317, 0.7895], ["O", 0.3433, 0.3237, 0.7957], ["Al", 0.8689, 0.6935, 0.735], ["Al", 0.7281, 0.7212, 0.3544], ["O", 0.9735, 0.3428, 0.6907], ["Ta", 0.0996, 0.4873, 0.6536], ["Al", 0.9177, 0.8223, 0.4553], ["O", 0.0885, 0.0956, 0.35], ["O", 0.3204, 0.8073, 0.3707], ["Al", 0.6027, 0.429, 0.3154], ["Al", 0.4906, 0.1501, 0.6096], ["Al", 0.095, 0.3142, 0.4826], ["O", 0.9084, 0.3468, 0.7951], ["O", 0.9254, 0.0298, 0.2577], ["Al", 0.311, 0.0375, 0.798], ["O", 0.4754, 0.8525, 0.7157], ["O", 0.2759, 0.9704, 0.5065], ["O", 0.8664, 0.5577, 0.7579], ["Ta", 0.7874, 0.2528, 0.6518], ["O", 0.9109, 0.8023, 0.7851], ["O", 0.6633, 0.3538, 0.824], ["O", 0.9012, 0.3773, 0.6063], ["O", 0.1418, 0.1693, 0.6706], ["Al", 0.7714, 0.981, 0.2863], ["O", 0.4864, 0.4431, 0.4768], ["O", 0.1114, 0.4934, 0.2514], ["Ta", 0.7691, 0.26, 0.3394], ["Ta", 0.4841, 0.922, 0.3926], ["O", 0.2891, 0.4399, 0.2349], ["O", 0.2314, 0.3386, 0.3922], ["O", 0.401, 0.0112, 0.429], ["H", 0.5675, 0.7343, 0.2359], ["H", 0.2214, 0.4622, 0.2417], ["H", 0.0418, 0.4192, 0.2366], ["H", 0.2483, 0.3421, 0.2401], ["H", 0.8419, 0.9929, 0.8748], ["H", 0.0664, 0.9603, 0.911], ["H", 0.4812, 0.1613, 0.8499], ["H", 0.5013, 0.5401, 0.8747]]}, "structure_after_r2scan": {"lattice_angstrom": [[12.271, 0.0, 0.0], [-6.135, 10.627, 0.0], [0.0, 0.0, 25.793]], "sites_fractional": [["Mo", 0.1908, 0.6438, 0.0551], ["Te", 0.8571, 0.3082, 0.9847], ["Te", 0.8563, 0.3062, 0.1259], ["Mo", 0.3608, 0.9727, 0.0556], ["Te", 0.0229, 0.6404, 0.9853], ["Te", 0.0241, 0.64, 0.1262], ["Mo", 0.1904, 0.1431, 0.0556], ["Te", 0.8533, 0.8021, 0.9864], ["Te", 0.8559, 0.8065, 0.1264], ["Mo", 0.3576, 0.4714, 0.0551], ["Te", 0.0233, 0.1419, 0.9859], ["Te", 0.023, 0.1406, 0.1256], ["Mo", 0.5218, 0.8059, 0.055], ["Te", 0.1898, 0.4741, 0.9861], ["Te", 0.1895, 0.474, 0.1231], ["Mo", 0.5207, 0.3033, 0.0554], ["Te", 0.1912, 0.9727, 0.9886], ["Te", 0.1909, 0.9736, 0.1244], ["Mo", 0.6897, 0.6395, 0.0564], ["Te", 0.356, 0.3052, 0.9849], ["Te", 0.3569, 0.3062, 0.1258], ["Mo", 0.8588, 0.9725, 0.0551], ["Te", 0.524, 0.6396, 0.9862], ["Te", 0.5223, 0.6391, 0.1248], ["Mo", 0.6909, 0.1431, 0.0547], ["Te", 0.3575, 0.8072, 0.9846], ["Te", 0.3579, 0.8063, 0.126], ["Mo", 0.8594, 0.4732, 0.0559], ["Te", 0.5233, 0.1397, 0.9848], ["Te", 0.5245, 0.1395, 0.1258], ["Mo", 0.0199, 0.8032, 0.0561], ["Te", 0.6906, 0.4722, 0.9871], ["Te", 0.6895, 0.471, 0.1251], ["Mo", 0.0203, 0.3058, 0.0552], ["Te", 0.6913, 0.974, 0.9859], ["Te", 0.6913, 0.9746, 0.1237], ["Al", 0.2191, 0.9616, 0.4365], ["O", 0.4727, 0.6143, 0.7369], ["Al", 0.7585, 0.0235, 0.794], ["O", 0.0868, 0.4304, 0.4388], ["Al", 0.5781, 0.748, 0.6088], ["O", 0.2215, 0.5646, 0.7025], ["Al", 0.8381, 0.6033, 0.3855], ["O", 0.5227, 0.4802, 0.2743], ["O", 0.7281, 0.3005, 0.715], ["O", 0.9115, 0.8759, 0.5957], ["Al", 0.3485, 0.5352, 0.6836], ["O", 0.0755, 0.1064, 0.7804], ["O", 0.3171, 0.7663, 0.5278], ["O", 0.1086, 0.7164, 0.309], ["O", 0.703, 0.6803, 0.5938], ["O", 0.1927, 0.2203, 0.2514], ["O", 0.5045, 0.3661, 0.3745], ["O", 0.1181, 0.5301, 0.5726], ["O", 0.8653, 0.7587, 0.3961], ["Al", 0.1419, 0.7245, 0.3862], ["Al", 0.9571, 0.4557, 0.4326], ["O", 0.9726, 0.291, 0.5227], ["O", 0.7283, 0.509, 0.4351], ["O", 0.4206, 0.1897, 0.8328], ["Al", 0.5755, 0.4935, 0.4195], ["Al", 0.797, 0.542, 0.4981], ["O", 0.5928, 0.12, 0.3806], ["Ta", 0.2517, 0.5057, 0.3866], ["O", 0.9701, 0.5915, 0.3987], ["O", 0.5395, 0.4892, 0.872], ["Al", 0.4156, 0.8717, 0.6567], ["O", 0.5177, 0.2417, 0.4609], ["O", 0.1632, 0.8876, 0.3731], ["Ta", 0.0089, 0.9582, 0.8187], ["O", 0.281, 0.1243, 0.742], ["O", 0.0077, 0.9647, 0.8927], ["Ta", 0.7865, 0.3944, 0.776], ["O", 0.6972, 0.8953, 0.7503], ["Ta", 0.2149, 0.2449, 0.7423], ["O", 0.8314, 0.3192, 0.4064], ["O", 0.5872, 0.4598, 0.6568], ["O", 0.7416, 0.5797, 0.3319], ["Ta", 0.2436, 0.8999, 0.3053], ["O", 0.6481, 0.9481, 0.2432], ["O", 0.3749, 0.0717, 0.3309], ["Al", 0.4259, 0.5429, 0.2737], ["O", 0.7536, 0.8559, 0.3217], ["O", 0.5482, 0.8916, 0.3372], ["O", 0.1527, 0.9611, 0.2676], ["O", 0.1716, 0.9653, 0.6526], ["O", 0.0273, 0.5959, 0.659], ["Al", 0.972, 0.2845, 0.7536], ["O", 0.8623, 0.1243, 0.7467], ["Al", 0.575, 0.5644, 0.7041], ["O", 0.454, 0.1889, 0.5493], ["Ta", 0.0591, 0.0278, 0.6326], ["O", 0.6997, 0.8519, 0.6511], ["O", 0.6288, 0.3017, 0.3238], ["O", 0.6711, 0.4566, 0.5411], ["Al", 0.5086, 0.3373, 0.5177], ["O", 0.6488, 0.2334, 0.6149], ["Al", 0.8128, 0.797, 0.6521], ["Al", 0.2612, 0.5268, 0.5627], ["Al", 0.7853, 0.9883, 0.6928], ["Al", 0.7905, 0.8073, 0.5445], ["O", 0.8966, 0.4176, 0.3101], ["O", 0.2419, 0.4686, 0.6259], ["O", 0.9193, 0.9665, 0.6821], ["O", 0.0739, 0.9508, 0.4607], ["O", 0.4921, 0.6066, 0.6452], ["Al", 0.5022, 0.861, 0.2712], ["Al", 0.0361, 0.0462, 0.5019], ["O", 0.4822, 0.704, 0.252], ["Al", 0.6159, 0.5156, 0.5925], ["O", 0.3483, 0.3853, 0.6932], ["O", 0.404, 0.2017, 0.6516], ["O", 0.2498, 0.7919, 0.6596], ["O", 0.7698, 0.1011, 0.6534], ["O", 0.3769, 0.9973, 0.7436], ["O", 0.0917, 0.0941, 0.5655], ["Al", 0.329, 0.0581, 0.6889], ["O", 0.8753, 0.9244, 0.4952], ["O", 0.8418, 0.7048, 0.5045], ["Al", 0.0549, 0.5501, 0.304], ["Al", 0.4242, 0.3501, 0.6423], ["Al", 0.2055, 0.8124, 0.5162], ["O", 0.3652, 0.878, 0.2675], ["Al", 0.3961, 0.5227, 0.4902], ["O", 0.4245, 0.0155, 0.6441], ["O", 0.1548, 0.952, 0.8173], ["O", 0.3781, 0.9646, 0.8388], ["O", 0.8485, 0.9964, 0.8398], ["Al", 0.179, 0.1861, 0.4037], ["O", 0.7919, 0.1361, 0.3175], ["O", 0.1297, 0.3312, 0.7578], ["O", 0.1537, 0.7727, 0.453], ["O", 0.6454, 0.8237, 0.5451], ["O", 0.909, 0.4855, 0.4973], ["Ta", 0.4929, 0.8461, 0.527], ["O", 0.6021, 0.6341, 0.3956], ["O", 0.9518, 0.7603, 0.6772], ["O", 0.4556, 0.3973, 0.5757], ["O", 0.7337, 0.6865, 0.705], ["O", 0.4213, 0.628, 0.5424], ["Al", 0.9666, 0.4184, 0.5447], ["O", 0.1459, 0.5717, 0.3617], ["O", 0.3646, 0.5934, 0.4381], ["Al", 0.5363, 0.7723, 0.7505], ["O", 0.4792, 0.7978, 0.81], ["O", 0.3538, 0.5529, 0.3297], ["O", 0.6398, 0.0621, 0.804], ["O", 0.241, 0.4159, 0.5138], ["O", 0.0958, 0.7667, 0.5688], ["Al", 0.4396, 0.0854, 0.4972], ["O", 0.4807, 0.823, 0.6077], ["Ta", 0.0836, 0.0738, 0.2805], ["Ta", 0.5072, 0.3814, 0.8165], ["O", 0.519, 0.0091, 0.5279], ["O", 0.0905, 0.1791, 0.4617], ["O", 0.5212, 0.8609, 0.452], ["Ta", 0.0965, 0.7686, 0.6397], ["O", 0.2901, 0.1368, 0.4146], ["O", 0.5807, 0.4724, 0.7585], ["Ta", 0.4709, 0.1866, 0.3844], ["Ta", 0.4723, 0.9399, 0.7904], ["O", 0.3416, 0.3311, 0.7964], ["Al", 0.8656, 0.6978, 0.7366], ["Al", 0.7272, 0.7278, 0.3555], ["O", 0.9703, 0.3454, 0.6907], ["Ta", 0.0961, 0.4895, 0.6527], ["Al", 0.917, 0.8275, 0.4566], ["O", 0.0876, 0.1011, 0.3511], ["O", 0.3182, 0.8144, 0.3718], ["Al", 0.6016, 0.4347, 0.3155], ["Al", 0.4881, 0.1541, 0.6092], ["Al", 0.0938, 0.3199, 0.482], ["O", 0.9058, 0.3522, 0.7953], ["O", 0.9252, 0.0367, 0.2589], ["Al", 0.3113, 0.0437, 0.7979], ["O", 0.475, 0.8583, 0.7167], ["O", 0.2749, 0.9764, 0.507], ["O", 0.8636, 0.5621, 0.7587], ["Ta", 0.7847, 0.2569, 0.6521], ["O", 0.904, 0.807, 0.7859], ["O", 0.657, 0.3524, 0.8233], ["O", 0.8997, 0.3812, 0.6062], ["O", 0.1406, 0.1754, 0.672], ["Al", 0.772, 0.9877, 0.2869], ["O", 0.4842, 0.4483, 0.4767], ["O", 0.1139, 0.5053, 0.2516], ["Ta", 0.7678, 0.2652, 0.3404], ["Ta", 0.4828, 0.9271, 0.3936], ["O", 0.2894, 0.4449, 0.2347], ["O", 0.2306, 0.3454, 0.3937], ["O", 0.3995, 0.0175, 0.4294], ["H", 0.5549, 0.7372, 0.2292], ["H", 0.2232, 0.4682, 0.241], ["H", 0.049, 0.4468, 0.2286], ["H", 0.2468, 0.3451, 0.241], ["H", 0.8415, 0.9975, 0.877], ["H", 0.078, 0.9651, 0.9105], ["H", 0.4728, 0.1679, 0.8536], ["H", 0.5203, 0.5499, 0.8869]]}, "definitions": "The barrier for holes is the channel's valence edge less the insulator's, and that for electrons is the insulator's conduction edge less the channel's. By our own rule, the glass's valence edge passes over one filled level for every 20 anions, which in oxides usually puts it 0.2 to 0.7 eV under the highest, and with nitrogen can put it further. Its conduction edge passes over up to as many empty levels that are spread over fewer than ten atoms.", "run_times": ["r²SCAN and HSE06 on the channel in our DFT code, 2 runs (3 to 12 atoms): 17 to 235 s each on 16 vCPUs (AMD EPYC, Intel Xeon).", "melt, quench and vibrations of the glass with PET-MAD, 6 runs (112 atoms): 2,034 to 2,178 s each on 4 vCPUs (AMD EPYC).", "r²SCAN relaxation of the glass in our DFT code, 6 runs (112 atoms): 104 to 454 s each on 16 vCPUs (AMD EPYC, Intel Xeon).", "levels of the glass in our DFT code, once with HSE06 and twice with dielectric-dependent PBE0, 6 runs (112 atoms): 170 to 621 s each on 16 vCPUs (AMD EPYC, Intel Xeon).", "melt and quench of the film with PET-MAD, 16 runs (163 atoms): 2,739 to 3,248 s each on 4 vCPUs (AMD EPYC).", "relaxation of the sheet on the film with PET-MAD and D3, 16 runs (199 atoms): 315 to 907 s each on 4 vCPUs (AMD EPYC, Intel Xeon).", "r²SCAN+rVV10 relaxation of the stack in our DFT code, 16 runs (199 atoms): 102 to 354 s each on 16 vCPUs (AMD EPYC, Intel Xeon)."]}